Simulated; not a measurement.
{"formula": "LuICl2", "space_group": "C2/m", "property": "electric field gradients and quadrupole couplings", "method": {"name": "r²SCAN+rVV10", "program": "dft", "known_error": "In our tests on 74 crystals, 83 quadrupole couplings of various elements lay typically 10% from the measured ones, and within 25% four times in five, though small ones can be far off."}, "notes": ["The gradients are for atoms at rest. Vzz is the tensor's principal value of largest size. A coupling is the size of eQVzz/h, for the isotope's tabulated quadrupole moment Q (Stone, IAEA, INDC(NDS)-0833, 2021).", "Spin–orbit coupling is left out, which can move the gradients at and beside Lu and I. In our tests it moved some heavy elements' by next to nothing, and Bi's in Bi₂Se₃ by over half.", "The remaining notes are on the crystal's structure and ground state.", "The gap of a halide in r²SCAN+rVV10 is typically 25 to 35% too narrow, by our tests.", "With spin–orbit coupling a gap in r²SCAN+rVV10 is usually too narrow, so it needn't be nearer the real one than the gap without."], "structure": {"cell": {"a": 6.582, "b": 12.537, "c": 6.434, "beta": 100.98}, "sites": [["Lu", "4g", 0, 0.1694, 0], ["I", "4i", 0.221, 0, 0.2754], ["Cl", "8j", 0.2211, 0.3122, 0.2309]], "relaxed_in": "r²SCAN+rVV10", "starting_structure": "a guess, made by putting other elements into another crystal's structure, and relaxing or resizing it with learned potentials"}, "values": {"sites": {"Lu": {"Vzz_1e21_V_per_m2": -4.4, "asymmetry": 0.17, "isotope": "175Lu", "quadrupole_coupling_size_MHz": 371, "highest_NQR_line_MHz": 79.3}, "I": {"Vzz_1e21_V_per_m2": -16.8, "asymmetry": 0.14, "isotope": "127I", "quadrupole_coupling_size_MHz": 279, "highest_NQR_line_MHz": 83.4}, "Cl": {"Vzz_1e21_V_per_m2": -4.6, "asymmetry": 0.56, "Vzz_axis": "at 89° to its shortest bond (to Lu)", "isotope": "35Cl", "quadrupole_coupling_size_MHz": 9.09, "highest_NQR_line_MHz": 4.77}}}, "ground_state": {"method": "r²SCAN+rVV10", "program": "dft", "energy_above_hull_meV_per_atom": 4, "magnetic_order": "none"}, "notes_on_the_results": {"notes": ["By Löwdin's projections, Cl's p orbital along the axis of Vzz holds 1.85 electrons, and the two across it 1.78 each on average. These counts move charge from anions to cations, so they compare only between sites with like neighbours, and to about 0.03 electron. In our tests an imbalance of under 0.2 electron followed the gradient poorly."]}, "run_times": {"this_property": ["r²SCAN+rVV10 single point with electric field gradients (8 atoms, 160 k-points): 39 s on 4 vCPUs (Intel Xeon).", "r²SCAN+rVV10 single point (8 atoms, 160 k-points): 53 s on 4 vCPUs (Intel Xeon).", "Together these used 6.1 vCPU-minutes."]}}